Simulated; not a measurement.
{"formula": "Cs2MgMnF6", "space_group": "R3m", "property": "relaxed structure and formation energy", "method": {"name": "r²SCAN+U (U = 1.7 eV on Mn)", "program": "dft", "known_error": "On oxides and halides with a U in our tests, it missed measured formation enthalpies by 0.03 eV per atom and volumes by 1% on average. Its competing phases and elements may have used any of our builds. Put on one zero, their energies agreed within 0.13 meV per atom in nine of ten, but about one magnetic run in fifty ended in another state."}, "notes": ["A learned potential took the relaxation's first steps, and DFT finished it. No distortion of lower symmetry was looked for, except any that an order of spins or orbitals brings, so the crystal may be unstable against one.", "The hull is built from a list of measured and predicted phases of these elements, in the same method. Most of those were relaxed by a learned potential and then loosely by DFT, which in a few left the potential's cell as it was.", "The energies of the metals with a U, and of O₂, F₂ and Cl₂, each have a shift that is fitted to measured formation enthalpies.", "In our tests on fluorides of Cr and Co, the method favoured the metal's higher valence by about 0.2 eV per metal atom, which bears on the energy above the hull.", "A label such as Cs1 counts that element's sites, in the structure's order.", "The formation energy is relative to bcc Cs, hcp Mg, Mn's fitted energy and F₂'s fitted energy.", "Our list of phases has no other structure of this formula, so none was compared.", "In our tests on five chlorides and bromides, the gap in r²SCAN with a U was up to 1.5 eV too narrow. We have tested no fluoride, whose gap may be several eV too narrow.", "r²SCAN+U can choose the wrong magnetic order, or give one to a crystal that really has none."], "values": {"formation_energy_eV_per_atom": -3.271, "energy_above_hull_meV_per_atom": 0, "band_gap_eV": 5.06, "gap_is_direct": false, "least_direct_gap_eV": 5.09, "density_g_per_cm3": 4.59, "volume_Å3_per_atom": 16.61, "magnetic_order": "ferrimagnetic", "kind_of_order_is_decided_in_this_method": true, "net_moment_μB_per_formula_unit": 0.0, "dimensions_of_bonding": 3, "is_polar": true, "nearest_neighbours_Å": {"Mg–F": 1.98, "Mn–F": 2.1, "Cs–F": 3.01}, "neighbours": {"Cs1 and Cs4": "12 F at 3.01 to 3.21 Å [CsF₁₂ cuboctahedron]", "Cs2 and Cs3": "12 F at 3.12 to 3.26 Å [CsF₁₂ anticuboctahedron]", "Mg1": "6 F (3 at 2.00 and 3 at 2.05 Å) [MgF₆ octahedron, angles 78 to 97°]", "Mg2": "6 F at 1.98 Å [MgF₆ octahedron, angles 81 to 98°]", "Mn1": "6 F (3 at 2.15 and 3 at 2.18 Å) [MnF₆ octahedron, angles 87 to 95°]", "Mn2": "6 F (3 at 2.10 and 3 at 2.18 Å) [MnF₆ octahedron, angles 75 to 98°]", "F1": "2 Mg at 1.98 and 2.05 Å (85° apart) and 4 Cs (1 at 3.01, 2 at 3.13 and 1 at 3.20 Å)", "F2": "2 Mn at 2.10 and 2.15 Å (174° apart) and 4 Cs (2 at 3.12, 1 at 3.21 and 1 at 3.26 Å)", "F3 and F4": "1 Mg at 1.98 to 2.00 Å, 1 Mn at 2.18 Å and 4 Cs at 3.07 to 3.23 Å"}, "shortest_distances_of_other_pairs_Å": {"Mg–Mg": 2.72, "Mg–Mn": 2.82, "Cs–Mn": 3.66, "Cs–Mg": 3.66}, "lowest_mixture_of_other_formulas": [{"formula": "Cs4Mg3MnF12", "space_group": "R-3m", "share_of_atoms": 0.667, "formation_energy_eV_per_atom": -3.395, "structure_is_by_analogy": true}, {"formula": "CsMnF3", "space_group": "P6_3/mmc", "share_of_atoms": 0.333, "formation_energy_eV_per_atom": -3.022, "structure_is_from": "the Materials Project"}], "energy_above_that_mixture_meV_per_atom": 0}, "structure": {"cell": {"a": 6.207, "c": 29.868}, "sites": [["Cs", "3a", 0, 0, 0], ["Cs", "3a", 0, 0, 0.1531], ["Cs", "3a", 0, 0, 0.4133], ["Cs", "3a", 0, 0, 0.5679], ["Mg", "3a", 0, 0, 0.6915], ["Mg", "3a", 0, 0, 0.7827], ["Mn", "3a", 0, 0, 0.2864], ["Mn", "3a", 0, 0, 0.8772], ["F", "9b", 0.1385, 0.8615, 0.7388], ["F", "9b", 0.1697, 0.8303, 0.9117], ["F", "9b", 0.1724, 0.8276, 0.3246], ["F", "9b", 0.1914, 0.8086, 0.4918]], "relaxed_in": "r²SCAN+U (U = 1.7 eV on Mn)", "before_relaxation": {"source": "a guess, made by putting other elements into another crystal's structure, and relaxing or resizing it with learned potentials", "space_group": "R3m", "cell": {"a": 6.197, "c": 29.821}, "sites": [["Cs", "3a", 0, 0, 0], ["Cs", "3a", 0, 0, 0.1537], ["Cs", "3a", 0, 0, 0.4132], ["Cs", "3a", 0, 0, 0.5683], ["Mg", "3a", 0, 0, 0.6917], ["Mg", "3a", 0, 0, 0.7829], ["Mn", "3a", 0, 0, 0.2865], ["Mn", "3a", 0, 0, 0.8772], ["F", "9b", 0.1387, 0.8613, 0.7391], ["F", "9b", 0.1695, 0.8305, 0.9119], ["F", "9b", 0.1723, 0.8277, 0.3246], ["F", "9b", 0.1914, 0.8086, 0.492]]}}, "notes_on_the_results": {"notes": ["Through its 6 F, Mg1 shares a face with 1 Mg, and corners with 3 Mn. Through its 6 F, Mg2 shares faces with 1 Mg and 1 Mn. Through its 6 F, Mn1 shares corners with 3 Mg and 3 Mn (Mn–F–Mn 174°). Through its 6 F, Mn2 shares a face with 1 Mg, and corners with 3 Mn (Mn–F–Mn 174°). That count leaves out Cs.", "The relaxed crystal is itself among the listed phases, one built by analogy with a form of Cs₂NiMnF₆.", "Occupations of the d shells' natural orbitals, out of 1 for each spin, with U = 1.7 eV on Mn: Mn1, majority 1.00 × 3, 0.99 × 2 and minority 0.07 × 2, 0.02 × 3; Mn2, majority 1.00 × 3, 0.99 × 2 and minority 0.07 × 2, 0.03 × 3.", "The band gap runs from the top of the valence bands at Γ in the spin of the negative moments to the bottom of the conduction bands at Γ in the other. The least direct gap within one spin lies at Γ."]}, "run_times": {"relaxation_and_ground_state": ["The learned potential PET-OMat, first guess at the structure, which DFT may not use (20 atoms): 6 s on 4 vCPUs (AMD EPYC).", "r²SCAN+U single point, 7 runs (spin-polarised): from 15 s (20 atoms, 25 k-points, light settings) to 29 s (40 atoms, 16 k-points, light settings) on 4 vCPUs (Intel Xeon), summing to 2.6 min.", "r²SCAN+U single point, 8 runs (spin-polarised): from 15 s (40 atoms, 16 k-points, light settings) to 75 s (40 atoms, 98 k-points) on 16 vCPUs (Intel Xeon), summing to 3.7 min.", "r²SCAN+U relaxation (20 atoms, 32 k-points, spin-polarised, 5 steps): 18 s on 16 vCPUs (Intel Xeon).", "r²SCAN+U single point with band energies, 2 runs (20 atoms, 196 k-points, spin-polarised): 29 s (bands at 8 k-points) and 38 s (bands at 39 k-points) on 16 vCPUs (Intel Xeon).", "Together these used 92 vCPU-minutes."]}}